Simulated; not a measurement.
{"formula": "YZr2Ru3", "space_group": "P4/mmm", "property": "electric field gradients and quadrupole couplings", "method": {"name": "r²SCAN", "program": "dft", "known_error": "In our tests on 74 crystals, 83 quadrupole couplings of various elements lay typically 10% from the measured ones, and within 25% four times in five, though small ones can be far off."}, "notes": ["The gradients are for atoms at rest. Vzz is the tensor's principal value of largest size. A coupling is the size of eQVzz/h, for the isotope's tabulated quadrupole moment Q (Stone, IAEA, INDC(NDS)-0833, 2021). A site's number counts its element's sites in the structure's order."], "caution": "Some of these results are doubtful; see the notes after them.", "structure": {"cell": {"a": 3.291, "c": 10.005}, "sites": [["Y", "1a", 0, 0, 0], ["Zr", "2g", 0, 0, 0.3356], ["Ru", "1d", 0.5, 0.5, 0.5], ["Ru", "2h", 0.5, 0.5, 0.184]], "relaxed_in": "r²SCAN", "starting_structure": "a calculated one from the Open Quantum Materials Database"}, "values": {"sites": {"Y": {"Vzz_1e21_V_per_m2": -2.32, "asymmetry": 0.0}, "Zr": {"Vzz_1e21_V_per_m2": 0.49, "asymmetry": 0.0, "isotope": "91Zr", "quadrupole_coupling_size_MHz": 2.07, "highest_NQR_line_MHz": 0.62}, "Ru1": {"Vzz_1e21_V_per_m2": -1.76, "asymmetry": 0.0, "Vzz_axis": "along c (towards a neighbouring Ru)", "isotope": "101Ru", "quadrupole_coupling_size_MHz": 19.6, "highest_NQR_line_MHz": 5.89}, "Ru2": {"Vzz_1e21_V_per_m2": 1.73, "asymmetry": 0.0, "Vzz_axis": "along c", "isotope": "101Ru", "quadrupole_coupling_size_MHz": 19.2, "highest_NQR_line_MHz": 5.76}}}, "ground_state": {"method": "r²SCAN", "program": "dft", "energy_above_hull_meV_per_atom": 0, "magnetic_order": "none"}, "notes_on_the_results": {"notes": ["At Ru2, a coarser mesh of k-points changes the gradient by 6%.", "By Löwdin's projections, Ru1's d orbitals hold 7.44 electrons, and dxy + dx²−y² − (dxz + dyz)/2 − dz² is −0.01, with z along the axis of Vzz; Ru2's d orbitals hold 7.49 electrons, and dxy + dx²−y² − (dxz + dyz)/2 − dz² is −0.01, with z along the axis of Vzz. These counts move charge from anions to cations, so they compare only between sites with like neighbours, and to about 0.03 electron. A positive imbalance makes Vzz more positive, but uneven p orbitals, which aren't counted, often outweigh it.", "At Y and Zr, a coarser mesh of k-points may change the gradient by up to a quarter, or by 0.04 × 10²¹ V/m² where it is small."]}, "run_times": {"this_property": ["r²SCAN single point with electric field gradients (6 atoms, 3,610 k-points): 14 s on 16 vCPUs (AMD EPYC).", "r²SCAN single point with electric field gradients (6 atoms, 1,800 k-points): 22 s on 4 vCPUs (AMD EPYC).", "r²SCAN single point (6 atoms, 864 k-points): 21 s on 4 vCPUs (AMD EPYC).", "Together these used 6.6 vCPU-minutes."]}}